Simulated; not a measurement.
{"formula": "MnInAlF6", "space_group": "P312", "property": "infrared spectrum", "method": {"name": "r²SCAN+U (U = 1.7 eV on Mn), from the harmonic vibrations at Γ and the Born charges, with those charges from Berry phases, and with the electronic permittivity in HSE06", "program": "dft", "known_error": "In our tests of r²SCAN on 200 measured infrared and Raman lines of 41 crystals, half of the frequencies were within 1.6% and nine in ten within 7%, soft ones worst, but no intensity was compared with a measurement; none of those tests was on a magnet."}, "notes": ["In our tests HSE06's electronic permittivity was 5% below the measured one in MnO, and 7 to 25% below PBEsol+U's in four oxides.", "By symmetry, the optical modes are 3A1, seen in Raman spectra alone; 5A2, seen in infrared spectra alone; and 8E, seen in both Raman and infrared spectra.", "Only a few kinds of bond are examined in naming a mode's motion, so it may also stretch others.", "The lines are at their harmonic, transverse frequencies. Stability away from Γ wasn't calculated. Intensities are areas, averaged over directions and for a mole of the formula as it's written. A relative one has the largest as 100, and is null where symmetry forbids the line. Brackets give the direction of the field that is absorbed. Only the main shares of the kinetic energy are given.", "The remaining notes are on the crystal's structure and ground state.", "In our tests on five chlorides and bromides, the gap in r²SCAN with a U was up to 1.5 eV too narrow. We have tested no fluoride, whose gap may be several eV too narrow.", "r²SCAN+U can choose the wrong magnetic order, or give one to a crystal that really has none."], "caution": "The crystal's structure or ground state is in some doubt; see the notes after the results.", "values": {"infrared_active_lines": 13, "strongest_line_cm-1": 564, "its_intensity_km_per_mol": 873, "total_intensity_km_per_mol": 2736, "highest_polar_longitudinal_frequency_cm-1": 637, "lines": [{"frequency_cm-1": 52, "symmetry": "A2 (∥ c)", "relative_intensity": 14, "raman_active": false, "kinetic_energy": "In 57%, F 37%"}, {"frequency_cm-1": 56, "symmetry": "E (⊥ c)", "relative_intensity": 9, "raman_active": true, "kinetic_energy": "In 63%, F 24%"}, {"frequency_cm-1": 97, "symmetry": "A2 (∥ c)", "relative_intensity": 0, "raman_active": false, "kinetic_energy": "F 55%, Mn 37%"}, {"frequency_cm-1": 121, "symmetry": "E (⊥ c)", "relative_intensity": 0, "raman_active": true, "kinetic_energy": "F 97%", "motion": "turns AlF₆ groups"}, {"frequency_cm-1": 183, "symmetry": "A2 (∥ c)", "relative_intensity": 8, "raman_active": false, "kinetic_energy": "F 52%, Mn 35%"}, {"frequency_cm-1": 210, "symmetry": "A1", "relative_intensity": null, "raman_active": true, "kinetic_energy": "F 100%", "motion": "bends AlF₆ groups"}, {"frequency_cm-1": 225, "symmetry": "E (⊥ c)", "relative_intensity": 12, "raman_active": true, "kinetic_energy": "F 81%, Mn 19%", "motion": "bends AlF₆ groups"}, {"frequency_cm-1": 260, "symmetry": "E (⊥ c)", "relative_intensity": 38, "raman_active": true, "kinetic_energy": "F 64%, Mn 35%", "motion": "stretches Mn–F"}, {"frequency_cm-1": 343, "symmetry": "E (⊥ c)", "relative_intensity": 3, "raman_active": true, "kinetic_energy": "F 83%", "motion": "bends AlF₆ groups"}, {"frequency_cm-1": 356, "symmetry": "E (⊥ c)", "relative_intensity": 0, "raman_active": true, "kinetic_energy": "F 94%", "motion": "stretches Al–F antisymmetrically"}, {"frequency_cm-1": 402, "symmetry": "A2 (∥ c)", "relative_intensity": 13, "raman_active": false, "kinetic_energy": "F 84%", "motion": "bends AlF₆ groups"}, {"frequency_cm-1": 410, "symmetry": "E (⊥ c)", "relative_intensity": 49, "raman_active": true, "kinetic_energy": "F 82%, Al 17%", "motion": "bends AlF₆ groups"}, {"frequency_cm-1": 430, "symmetry": "A1", "relative_intensity": null, "raman_active": true, "kinetic_energy": "F 100%", "motion": "bends AlF₆ groups"}, {"frequency_cm-1": 523, "symmetry": "A1", "relative_intensity": null, "raman_active": true, "kinetic_energy": "F 100%", "motion": "stretches Al–F symmetrically"}, {"frequency_cm-1": 551, "symmetry": "A2 (∥ c)", "relative_intensity": 67, "raman_active": false, "kinetic_energy": "Al 64%, F 35%", "motion": "stretches Al–F antisymmetrically"}, {"frequency_cm-1": 564, "symmetry": "E (⊥ c)", "relative_intensity": 100, "raman_active": true, "kinetic_energy": "Al 61%, F 38%", "motion": "stretches Al–F antisymmetrically"}]}, "structure": {"cell": {"a": 5.339, "c": 5.838}, "sites": [["Mn", "1a", 0, 0, 0], ["In", "1d", "1/3", "2/3", 0.5], ["Al", "1e", "2/3", "1/3", 0], ["F", "6l", 0.3758, 0.065, 0.8232]], "relaxed_in": "r²SCAN+U (U = 1.7 eV on Mn)", "starting_structure": "a calculated one from the Alexandria database"}, "ground_state": {"method": "r²SCAN+U", "program": "dft", "energy_above_hull_meV_per_atom": 50, "magnetic_order": "ferromagnetic", "kind_of_order_is_decided_in_this_method": false}, "notes_on_the_results": {"notes": ["The Born charges, as means over directions and each element's atoms, are 2.33 for Mn, 1.72 for In, 2.98 for Al and −1.17 for F. A line's dipole needn't follow from the mean Born charges, since their principal values run from 1.46 to 2.24 for In and from −1.63 to −0.68 for F.", "The remaining notes are on the crystal's structure and ground state.", "The magnetic order is undecided, since the lowest states are too close to rank with confidence.", "The gap depends on the order: in r²SCAN+U and on the same k-points, another state, with opposed spins and no net moment, has a gap that is 0.12 eV wider."]}, "run_times": {"this_property": ["r²SCAN+U finite-difference Γ-point phonons with their ground state (9 atoms, 81 k-points, spin-polarised): 43 s on 16 vCPUs (AMD EPYC).", "r²SCAN+U single point with Berry-phase polarisation, 10 runs (9 atoms, 100 k-points, spin-polarised): 13 to 30 s each on 4 vCPUs (AMD EPYC), summing to 3.8 min.", "HSE06 single point (9 atoms, 3×3×3 k-mesh, spin-polarised): 13 s on 16 vCPUs (AMD EPYC).", "HSE06 DFPT permittivity and Born charges with their ground state (9 atoms, 3×3×3 k-mesh, further k-points of its own for the field's response, spin-polarised): 68 s on 16 vCPUs (AMD EPYC).", "Together these used 48 vCPU-minutes."]}}